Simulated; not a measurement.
{"formula": "Sb16Se21S3", "space_group": "P-1", "property": "point defect", "of": {"defect": "Se vacancy", "site": ["Se", "2i", 0.3904, 0.6977, 0.7104]}, "method": {"name": "HSE06 supercell at one k-point, with the atoms held where r²SCAN+rVV10 left them after a search in PBEsol, and corrected for its size", "program": "VASP 6.6.1, with our DFT code for the band gap and the permittivities, and pydefect 0.10.1 for the correction", "known_error": "Seven anion vacancies' levels were 0.5 eV from measured ones on average."}, "notes": ["The remaining notes are on the crystal's structure and ground state.", "Without spin–orbit coupling, a narrow gap in r²SCAN+rVV10 of a compound of Sb, Te, Hg or Tl can be too wide as well as too narrow."], "caution": "Some of these results are doubtful; see the notes after them.", "values": {"host_band_gap_eV": 1.47, "stable_charges": [2, 0], "further_charges_may_be_stable": true, "transition_levels": [{"charges": "+2/0", "above_valence_band_eV": 0.91, "below_conduction_band_eV": 0.56}]}, "structure": {"cell": {"a": 14.046, "b": 14.048, "c": 14.379, "alpha": 108.29, "beta": 108.12, "gamma": 111.15}, "sites": [["Sb", "2i", 0.0374, 0.3669, 0.0291], ["Sb", "2i", 0.1047, 0.6399, 0.361], ["Sb", "2i", 0.1174, 0.1548, 0.1432], ["Sb", "2i", 0.1166, 0.2883, 0.5305], ["Sb", "2i", 0.1318, 0.0984, 0.8561], ["Sb", "2i", 0.1358, 0.9582, 0.4696], ["Sb", "2i", 0.155, 0.6147, 0.6472], ["Sb", "2i", 0.2123, 0.8844, 0.9696], ["Sb", "2i", 0.2896, 0.6173, 0.032], ["Sb", "2i", 0.3429, 0.8817, 0.358], ["Sb", "2i", 0.3628, 0.3984, 0.1414], ["Sb", "2i", 0.3682, 0.5397, 0.5307], ["Sb", "2i", 0.3833, 0.2131, 0.4689], ["Sb", "2i", 0.3842, 0.3445, 0.8531], ["Sb", "2i", 0.4035, 0.8698, 0.6456], ["Sb", "2i", 0.4604, 0.133, 0.97], ["Se", "2i", 0.0305, 0.9, 0.054], ["Se", "2i", 0.053, 0.8621, 0.7908], ["Se", "2i", 0.0972, 0.1549, 0.6286], ["Se", "2i", 0.0987, 0.6536, 0.8735], ["Se", "2i", 0.1016, 0.4743, 0.447], ["Se", "2i", 0.1381, 0.4453, 0.7101], ["Se", "2i", 0.148, 0.7811, 0.5556], ["Se", "2i", 0.1538, 0.0962, 0.3726], ["Se", "2i", 0.1534, 0.6006, 0.1298], ["Se", "2i", 0.1952, 0.3899, 0.2097], ["Se", "2i", 0.2206, 0.3514, 0.9453], ["Se", "2i", 0.3025, 0.1098, 0.7896], ["Se", "2i", 0.3459, 0.8998, 0.871], ["Se", "2i", 0.3509, 0.4056, 0.6268], ["Se", "2i", 0.3623, 0.0532, 0.2909], ["Se", "2i", 0.3904, 0.6977, 0.7104], ["Se", "2i", 0.3989, 0.3458, 0.369], ["Se", "2i", 0.4028, 0.0328, 0.5559], ["Se", "2i", 0.4059, 0.8506, 0.1272], ["Se", "2i", 0.4451, 0.638, 0.2116], ["Se", "2i", 0.4721, 0.6016, 0.9486], ["S", "2i", 0.1203, 0.8086, 0.3025], ["S", "2i", 0.2683, 0.1525, 0.0448], ["S", "2i", 0.3462, 0.7323, 0.4548]], "relaxed_in": "r²SCAN+rVV10", "starting_structure": "an ordered model of a disordered alloy, made by putting other elements into a structure from the Materials Project or the Crystallography Open Database and relaxing it with the learned potential PET-OMat"}, "ground_state": {"method": "r²SCAN+rVV10", "program": "our DFT code", "energy_above_hull_meV_per_atom": 2, "magnetic_order": "none"}, "notes_on_the_results": {"notes": ["Charges from +2 to 0 were calculated, in a supercell of 80 atoms whose images lie 14.0 Å apart. There, at one mean-value k-point, away from Γ, VASP relaxed nine defect structures with PBEsol, and then, with r²SCAN+rVV10, the best at each charge that the defect held. A relaxation stops, often at its first step in the second functional, once it is predicted to gain under 4 meV more in the first or 8 meV in the second, and that gain is counted. One that runs out of steps may have up to 50 meV left. The size correction (after Kumagai and Oba) uses a static permittivity taken as 12 to 104 by axis. In our DFT code's perturbation theory with r²SCAN a polar vibration is too near zero in frequency to fix the permittivity, and that vibration is taken as real and very soft. Of three sites it is on the one that is lowest at a charge of +2, by 0.19 and 0.51 eV in PBEsol. Its other charges were started only there, and on another site its levels may differ. Of the 21 sites that Se has, only three were calculated.", "VASP then ran HSE06 on three of the defect's structures and on the perfect cell, with the atoms held. Those are the states that were stable in r²SCAN or might become so, and the hybrid hasn't tested any other charge. The valence-band top is the perfect cell's highest level, moved by r²SCAN's step from its k-point to the true top, and the gap of 1.5 eV is HSE06's by our DFT code. These values leave out spin–orbit coupling, which narrows the ground state's gap by 0.08 eV.", "As the Fermi level rises through the gap, the defect's charge goes from +2 to 0. (+2/0) lies 0.91 eV above the valence-band top and 0.56 eV below the conduction-band bottom. It takes more than one electron at once (negative U), and there the charge +1 lies 0.34 eV higher. No negative state was found to be stable in the gap.", "Counting from the valence-band top, the study from r²SCAN+rVV10's energies, in the same gap, has (+2/0) at 0.80 eV.", "At a charge of +2, its 3 nearest Sb (at first 2.66 to 2.82 Å away) move by 0.2 to 0.5 Å outwards. At a charge of 0, its 3 nearest Sb (at first 2.66 to 2.82 Å away) move by up to 0.2 Å outwards and 0.5 Å inwards.", "No run was made at a negative charge, since the search stops where PBEsol shows no level of the defect's own for more electrons, so such a state isn't ruled out."]}, "run_times": {"this_property": ["Our DFT code, r²SCAN single point, 2 runs (80 atoms): 41 s (8 k-points) and 96 s (3×3×3 k-mesh) on 16 vCPUs (AMD EPYC).", "Our DFT code, r²SCAN single point with band energies, 3 runs (80 atoms): from 5 s (2×2×2 k-mesh, bands at 4 k-points) to 10 s (8 k-points, bands at 72 k-points) on one H100 GPU, summing to 23 s.", "Our DFT code, r²SCAN single point with band energies (80 atoms, 8 k-points, bands at 59 k-points): 3.8 min on 16 vCPUs (AMD EPYC).", "Our DFT code, HSE06 single point with band energies (80 atoms, 4 k-points, bands at 3 k-points): 57 min on 32 vCPUs (AMD EPYC).", "Our DFT code, r²SCAN DFPT Γ-point phonons, permittivity and Born charges with their ground state (80 atoms, 18 k-points, 18-point k-mesh for the density and further k-points of its own for the field's response): 1.8 min on one H100 GPU.", "pydefect, finite-size charge corrections, 11 runs: 1 to 3 s each on 4 vCPUs (AMD EPYC), summing to 24 s.", "Its runs, timed or not, include those on the perfect crystal, and the semilocal search for the defect's structures."]}}